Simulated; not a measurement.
{"formula": "K2Bi8Se13", "space_group": "C2/m", "property": "electric field gradients and quadrupole couplings", "method": {"name": "r²SCAN+rVV10", "program": "dft", "known_error": "In our tests on 74 crystals, 83 quadrupole couplings of various elements lay typically 10% from the measured ones, and within 25% four times in five, though small ones can be far off."}, "notes": ["The gradients are for atoms at rest. Vzz is the tensor's principal value of largest size. A coupling is the size of eQVzz/h, for the isotope's tabulated quadrupole moment Q (Stone, IAEA, INDC(NDS)-0833, 2021, and for Bi arXiv:2503.19488). A site's number counts its element's sites in the structure's order. The gradients are calculated with harder PAW data than usual, which can change the gradients at elements other than Bi by about a tenth.", "Spin–orbit coupling is left out, which can move the gradients at and beside Bi. In our tests it moved some heavy elements' by next to nothing, and Bi's in Bi₂Se₃ by over half.", "The remaining notes are on the crystal's structure and ground state.", "Without spin–orbit coupling, the gap in r²SCAN+rVV10 of a compound of Pb, Bi or Po can be far wider than the real one, as it is in PbTe and Bi₂Te₃.", "With spin–orbit coupling a gap in r²SCAN+rVV10 is usually too narrow, so it needn't be nearer the real one than the gap without."], "caution": "Some of these results are doubtful; see the notes after them.", "structure": {"cell": {"a": 27.205, "b": 4.165, "c": 12.14, "beta": 91.83}, "sites": [["K", "4i", 0.4135, 0, 0.4488], ["Bi", "4i", 0.0751, 0, 0.2057], ["Bi", "4i", 0.1888, 0, 0.9532], ["Bi", "4i", 0.2813, 0, 0.6329], ["Bi", "4i", 0.4411, 0, 0.121], ["Se", "2a", 0, 0, 0], ["Se", "4i", 0.111, 0, 0.7706], ["Se", "4i", 0.1405, 0, 0.3827], ["Se", "4i", 0.2544, 0, 0.1431], ["Se", "4i", 0.2915, 0, 0.4114], ["Se", "4i", 0.3703, 0, 0.929], ["Se", "4i", 0.4819, 0, 0.6975]], "relaxed_in": "r²SCAN+rVV10", "starting_structure": "a calculated one from the Materials Project"}, "values": {"sites": {"K": {"Vzz_1e21_V_per_m2": -1.06, "asymmetry": 0.93, "isotope": "39K", "quadrupole_coupling_size_MHz": 1.55, "highest_NQR_line_MHz": 0.881}, "Bi1": {"Vzz_1e21_V_per_m2": -21.7, "asymmetry": 0.02, "Vzz_axis": "towards a neighbouring Se", "isotope": "209Bi", "quadrupole_coupling_size_MHz": 222, "highest_NQR_line_MHz": 37.0}, "Bi2": {"Vzz_1e21_V_per_m2": -4.75, "asymmetry": 0.74, "Vzz_axis": "at 30° to its shortest bond (to Se)", "isotope": "209Bi", "quadrupole_coupling_size_MHz": 48.5, "highest_NQR_line_MHz": 7.71}, "Bi3": {"Vzz_1e21_V_per_m2": -35.6, "asymmetry": 0.03, "Vzz_axis": "along c (towards a neighbouring Se)", "isotope": "209Bi", "quadrupole_coupling_size_MHz": 364, "highest_NQR_line_MHz": 60.6}, "Bi4": {"Vzz_1e21_V_per_m2": 6.48, "asymmetry": 0.08, "Vzz_axis": "towards a neighbouring Se", "isotope": "209Bi", "quadrupole_coupling_size_MHz": 66.1, "highest_NQR_line_MHz": 11.0}, "Se1": {"Vzz_1e21_V_per_m2": -7.9, "asymmetry": 0.69}, "Se2": {"Vzz_1e21_V_per_m2": -9.04, "asymmetry": 0.53}, "Se3": {"Vzz_1e21_V_per_m2": 17.3, "asymmetry": 0.32}, "Se4": {"Vzz_1e21_V_per_m2": -3.78, "asymmetry": 0.73}, "Se5": {"Vzz_1e21_V_per_m2": 16.9, "asymmetry": 0.27}, "Se6": {"Vzz_1e21_V_per_m2": -6.53, "asymmetry": 0.99}, "Se7": {"Vzz_1e21_V_per_m2": -6.52, "asymmetry": 0.51}}}, "ground_state": {"method": "r²SCAN+rVV10", "program": "dft", "energy_above_hull_meV_per_atom": 0, "magnetic_order": "none"}, "notes_on_the_results": {"notes": ["By Löwdin's projections, Bi1's p orbital along the axis of Vzz holds 0.81 electrons, and the two across it 0.75 each on average; Bi3's p orbital along the axis of Vzz holds 0.84 electrons, and the two across it 0.75 each on average; Bi4's p orbital along the axis of Vzz holds 0.77 electrons, and the two across it 0.77 each on average. These counts move charge from anions to cations, so they compare only between sites with like neighbours, and to about 0.03 electron. In our tests an imbalance of under 0.2 electron followed the gradient poorly.", "Where the asymmetry is near 1, Vzz's sign and axis say little.", "The remaining notes are on the crystal's structure and ground state.", "Learned potentials relaxed some other structures of this formula and put them higher, and DFT didn't calculate them, so one may still be lower.", "The ground state's band edges weren't searched for again with spin–orbit coupling, so its gap with that may be too wide."]}, "run_times": {"this_property": ["r²SCAN+rVV10 single point with electric field gradients (23 atoms, 60 k-points, 800 eV cutoff): 72 s on 16 vCPUs (AMD EPYC).", "r²SCAN+rVV10 single point (23 atoms, 60 k-points): 37 s on 16 vCPUs (AMD EPYC).", "Together these used 29 vCPU-minutes."]}}